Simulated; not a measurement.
{"formula": "Li2Zr2CoIrSn2", "space_group": "P-4m2", "property": "effective masses", "method": {"name": "r²SCAN without spin–orbit coupling or phonons, as the bare bands' conductivity masses, averaged over each edge's carriers at 300 K", "program": "Our DFT code and BoltzTraP2 26.3.1", "known_error": "We have no test on the edges of a gap that may lie between d levels, whose masses depend strongly on the functional."}, "notes": ["A carrier's mass is the harmonic mean over directions.", "The distance to the next band is the least at one k-point, among the states within 0.1 eV of the edge.", "The remaining notes are on the crystal's structure and ground state.", "r²SCAN puts the magnetic metals Cr, Fe and Co too low in energy beside many of their compounds, so one that has been made can seem unstable, most of all where that element is among its competing phases.", "In an intermetallic compound, boride, carbide or silicide of a transition metal, the gap in r²SCAN can be too wide as well as too narrow."], "structure": {"cell": {"a": 4.494, "c": 6.391}, "sites": [["Li", "1a", 0, 0, 0], ["Li", "1c", 0.5, 0.5, 0.5], ["Zr", "2g", 0, 0.5, 0.2434], ["Co", "1b", 0.5, 0.5, 0], ["Ir", "1d", 0, 0, 0.5], ["Sn", "2g", 0, 0.5, 0.7589]], "relaxed_in": "r²SCAN", "starting_structure": "a calculated one from the Open Quantum Materials Database"}, "values": {"electron_mass_mₑ": 2.2, "electron_masses_by_direction_mₑ": {"in the ab plane": 3.3, "along c": 1.3}, "electron_density_of_states_mass_mₑ": 2.7, "effective_density_of_conduction_states_at_300_K_per_cm3": 1.1e+20, "conduction_bottom_at": "M", "distance_to_the_next_conduction_band_eV": 0.54, "hole_mass_mₑ": 1.3, "hole_masses_by_direction_mₑ": {"in the ab plane": 1.1, "along c": 1.8}, "hole_density_of_states_mass_mₑ": 2.3, "effective_density_of_valence_states_at_300_K_per_cm3": 8.7e+19, "valence_top_at": "R", "distance_to_the_next_valence_band_eV": 0.02}, "ground_state": {"method": "r²SCAN", "program": "our DFT code", "energy_above_hull_meV_per_atom": 8, "magnetic_order": "none"}, "repeats": [{"of": "a calculation of effective masses", "report": ["Carrier masses, on the structure that our DFT code relaxed, by BoltzTraP2 on VASP's bands in r²SCAN without spin–orbit coupling, whose gap is 1.03 eV. They are averaged over the carriers in all of a band edge's valleys at 300 K, with one relaxation time.", "Electrons, whose edge lies at M: 3.28 mₑ in the ab plane and 1.29 along c, with a harmonic mean of 2.17. Their density-of-states mass, with all bands and valleys, is 2.63 mₑ. At the edge's own wavevector, the next band lies 0.68 eV higher. Among the states within 0.1 eV of the edge, that vertical distance falls to about 0.54 eV.", "Holes, whose edge lies at R: 1.08 mₑ in the ab plane and 1.82 along c, with a harmonic mean of 1.25. Their density-of-states mass, with all bands and valleys, is 2.30 mₑ. At the edge's own wavevector, the next band lies 0.05 eV lower. Among the states within 0.1 eV of the edge, that vertical distance falls to about 0.02 eV.", "Each run chooses its own uniform k-mesh, which here has 392 points, so part of any difference from another run may be the mesh's."], "run_times": {"this_calculation": ["BoltzTraP2, band interpolation and Boltzmann transport (8 atoms, 5 bands, 531 irreducible k-points): 6 s on 4 vCPUs (AMD EPYC)."]}}], "run_times": {"this_property": ["Our DFT code, r²SCAN single point with band energies (8 atoms, 64 k-points, bands at 50 k-points): 11 s on 4 vCPUs (Intel Xeon).", "Our DFT code, r²SCAN single point with band energies, 4 runs (8 atoms, 64 k-points): from 13 s (bands at 320 k-points) to 20 s (bands at 272 k-points) on 16 vCPUs (Intel Xeon), summing to 62 s.", "BoltzTraP2, band interpolation and Boltzmann transport (8 atoms, 5 bands, 534 irreducible k-points): 5 s on 4 vCPUs (AMD EPYC).", "Together these used 18 vCPU-minutes."]}}